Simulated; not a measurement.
{"formula": "RbAgAc2F8", "space_group": "Pmmm", "property": "spin–orbit splittings at the band edges", "method": {"name": "r²SCAN with spin–orbit coupling", "program": "dft", "known_error": "In our tests on 11 semiconductors with no atom heavier than tellurium, r²SCAN's split-off energies were typically 5% under the measured ones (in Carrier and Wei, arXiv:cond-mat/0403409), while its gaps are usually too narrow, and its spin splittings have had only one test against measurement (Sakano et al., arXiv:1205.3005)."}, "notes": ["The bands, and so the gap, were made self-consistent with spin–orbit coupling, with no atom moved.", "The crystal has an inversion, which with time reversal keeps every level twofold, so no band's spins are split.", "The remaining notes are on the crystal's structure and ground state.", "r²SCAN puts Cu's and Ag's filled d levels too high, so such a compound's gap is typically 1 to 2 eV too narrow, and can close.", "With spin–orbit coupling a gap in r²SCAN is usually too narrow, so it needn't be nearer the real one than the gap without."], "values": {"r²SCAN_gap_without_the_coupling_eV": 3.85, "r²SCAN_gap_with_the_coupling_eV": 3.69, "valence_top_at": "Γ", "conduction_bottom_at": "Γ", "valence_spin_splitting_meV": 0, "valence_spin_splitting_coefficient_α_eV_Å": 0, "conduction_spin_splitting_meV": 0, "conduction_spin_splitting_coefficient_α_eV_Å": 0}, "structure": {"cell": {"a": 4.234, "b": 6.137, "c": 8.428}, "sites": [["Rb", "1a", 0, 0, 0], ["Ag", "1c", 0, 0, 0.5], ["Ac", "2t", 0.5, 0.5, 0.2553], ["F", "2o", 0.5, 0.2851, 0], ["F", "2p", 0.5, 0.2673, 0.5], ["F", "4u", 0, 0.2766, 0.2635]], "relaxed_in": "r²SCAN", "starting_structure": "a calculated one from the Alexandria database"}, "ground_state": {"method": "r²SCAN", "program": "dft", "energy_above_hull_meV_per_atom": 67, "magnetic_order": "none"}, "notes_on_the_results": {"notes": ["Without the coupling, the valence edge at Γ has three levels within 235 meV. With it, the second pair of levels there lies 140 meV lower than the first, and the third 305 meV lower. The closest fit to one threefold level has a split-off energy of 162 meV, with the reverse of the coupling's sign in p orbitals. That doesn't count as a value, since the fit misses one of the levels by 19 meV.", "Without the coupling, the conduction edge isn't a threefold level that lies clear of the other bands, so it gets no split-off energy.", "The remaining notes are on the crystal's structure and ground state.", "The crystal's relaxation began in space group P2/m with 12 atoms in the primitive cell, and ended within 0.03 Å of the higher symmetry of space group Pmmm."]}, "run_times": {"this_property": ["r²SCAN+SOC single point with band energies (12 atoms, 48 k-points, with a search for the band edges over many further k-points): 3.7 min on 16 vCPUs (Intel Xeon)."]}}